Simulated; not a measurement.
{"material": "amorphous SiO₂/largely crystalline HfO₂ with an oxide layer of 50% Ge and 50% Y", "family": "dipole layers between amorphous silica and largely crystalline hafnia", "design": {"dopant": "Y", "codopant": "Ge", "share": 50}, "added_cations_1e14_per_cm2": {"Ge": 3.63, "Y": 3.63}, "method": "Learned potentials made this structure. NEP89 quenched the two films, and PET-MAD relaxed them, and then, with every mass set to 25 u, melted the middle of the stack at 5000 K, held it at 3200 K for 4.5 ps, cooled it to 1400 K in 9 ps and then to 100 K, and relaxed it. r²SCAN at 500 eV (PAW, Γ point, dipole correction) then relaxed it for up to 12 steps, towards 0.12 eV/Å. Atoms tagged 0 stayed where the potentials put them, and those tagged 2 moved as one body. The undoped stacks' and crystalline oxides' values were calculated beforehand in the DFT code, with the same PAW files. A threshold shift is the vacuum step of a blank, which is the same stack with a layer of HfO₂, less this stack's.", "check_against_measurements": "This method missed its check: for six elements, differences between mean shifts were 0.32 V off, where 0.25 was allowed and predicting no change gives 0.44. That supports a large change's direction, and not its size. The other quantities are unchecked. No measured shift was compared for Ge. Measured with Y alone, in other stacks: −0.14 V for 0.1 nm of its oxide, and −0.22 V for 0.7 nm (Zheng et al., IEEE Transactions on Electron Devices, 2022).", "limits": "There is no silicon channel, gate metal or fixed charge, and the layer was put at the interface by hand. The potentials have no explicit long-range electrostatics. PET-MAD's energies favour large dipoles more than r²SCAN's do, so it probably exaggerates differences between layers. The slab's free faces can set its gap. The melt's height is fixed by an assumed volume for each oxide, which the added thickness mostly repeats.", "note": "This is one small glass. Its step scatters from glass to glass by 0.6 to 1.2 V, depending on the layer, so only the mean of many is a prediction. A state's shares are as the DFT code divides it among the atoms, and another division would give other shares.", "zero_of_the_shifts": "The blank only adds HfO₂ to HfO₂, which should shift nothing, yet its vacuum step lies 0.26 ± 0.05 V from that of the stack with no layer, for an unknown cause. So the zero of these shifts is unsure by about that much, and those from the blank were mostly more negative than the measured ones. This layer's mean shift is negative from the blank and positive from the stack with no layer, so the calculation doesn't show which way it moves a threshold.", "threshold_shift_of_all_cells_V": {"mean": -0.162, "standard_error": 0.073, "cells": 127, "mean_from_the_stack_with_no_layer": 0.098}, "r2SCAN": {"vacuum_step_hafnia_less_silica_eV": -1.255, "slab_gap_eV": 4.231, "highest_filled_state_shares": {"O": 0.95, "Si": 0.0, "Hf": 0.03, "Y": 0.0, "Ge": 0.02}, "lowest_empty_state_shares": {"O": 0.41, "Si": 0.0, "Hf": 0.57, "Y": 0.0, "Ge": 0.02}, "threshold_shift_V": -0.011, "largest_force_left_eV_per_angstrom": 0.111, "dopants": {"Ge": {"effective_coordination_number": 4.68, "oxygen_bond_angstrom": 1.821, "share_of_its_oxygens_on_Si": 0.33, "share_of_its_oxygens_on_Hf": 0.67}, "Y": {"effective_coordination_number": 4.42, "oxygen_bond_angstrom": 2.207, "share_of_its_oxygens_on_Si": 0.39, "share_of_its_oxygens_on_Hf": 0.67}}, "Si_O_Si_bridges": 41, "oxygens_on_one_Si": 14, "O_O_bonds": 0}, "structure_from_the_learned_potentials": {"cell_angstrom": [10.5, 10.5, 29.0], "elements": "O O Si O O O O O O Si Si O Si Si Si O O O Si O O O Si O O O Si Si O O Si O O O Si O Si O O Si O O O O O Si O Si O Si Si O O Si Si Si O O O O O Si O O O O Si Si O O O O Hf O O Hf Hf O O Hf O O O Hf O O O O O O O O O Hf O O O Hf Hf O O Hf O Hf O O Hf O Hf O Hf O O O Hf O Hf Hf O O O O O Hf Hf O Hf Hf Hf Hf O O O O O O Hf O O O O Hf O O O O Y O O Y Ge Y Ge Ge O O O O O O O Ge O O O Y", "tags": "0111101110000010111110111110000101101110001000100110001101101110110101012112212111112221121122221122211112222121211112222211211211111122112222221111111111111111111111", "positions_angstrom": [[4.499, 5.243, 8.038], [2.068, 2.663, 9.607], [6.782, 5.112, 12.558], [0.958, 8.763, 14.047], [3.155, 0.267, 11.989], [5.368, 9.921, 7.868], [7.708, 5.038, 11.207], [0.344, 1.334, 11.518], [0.602, 8.464, 16.786], [0.792, 3.009, 8.689], [7.914, 2.068, 6.414], [8.447, 5.785, 8.548], [2.76, 0.124, 5.674], [0.438, 2.083, 5.904], [7.687, 6.102, 9.941], [2.792, 8.955, 5.26], [1.767, 6.599, 15.3], [10.068, 7.041, 12.743], [2.856, 3.131, 14.547], [8.442, 7.455, 10.368], [3.342, 9.743, 9.609], [0.823, 3.657, 5.519], [4.239, 6.864, 11.896], [5.879, 1.127, 9.912], [7.712, 9.929, 10.466], [8.125, 1.929, 11.113], [0.604, 2.087, 12.961], [3.788, 9.513, 8.062], [1.086, 4.467, 7.97], [6.609, 2.054, 5.409], [2.963, 7.455, 6.091], [6.124, 6.269, 9.631], [4.731, 3.863, 5.784], [6.346, 0.437, 12.503], [4.797, 5.296, 9.62], [4.02, 1.155, 5.255], [3.202, 6.234, 14.644], [4.412, 6.74, 15.509], [5.672, 6.286, 12.388], [8.201, 5.135, 7.091], [9.337, 1.757, 5.661], [6.716, 5.608, 6.522], [9.981, 3.242, 12.558], [8.079, 3.522, 7.118], [2.84, 0.066, 7.293], [6.01, 0.874, 8.284], [4.905, 3.85, 10.286], [5.057, 2.26, 5.942], [9.622, 5.495, 6.32], [9.652, 2.437, 11.121], [7.016, 0.753, 11.095], [3.342, 8.028, 7.568], [1.396, 0.926, 5.214], [5.08, 5.308, 6.509], [3.165, 9.373, 11.176], [0.608, 7.714, 15.367], [7.493, 1.018, 7.605], [1.834, 8.488, 11.56], [3.172, 6.724, 13.095], [1.676, 6.366, 6.108], [3.723, 6.132, 10.54], [8.499, 8.776, 11.256], [9.973, 3.075, 9.666], [4.261, 6.503, 5.711], [4.439, 8.439, 11.559], [2.153, 2.724, 13.066], [0.707, 5.04, 6.458], [0.497, 8.358, 12.472], [0.707, 1.94, 7.486], [3.341, 4.625, 14.488], [5.08, 1.998, 7.555], [0.548, 1.112, 14.238], [9.171, 4.805, 22.247], [7.362, 2.191, 14.671], [9.091, 5.173, 20.102], [3.919, 2.218, 23.353], [7.419, 2.219, 23.355], [6.213, 7.442, 17.892], [5.668, 6.167, 23.728], [0.511, 1.293, 16.361], [2.271, 10.383, 19.982], [2.196, 5.262, 20.079], [5.688, 10.333, 20.187], [6.365, 9.574, 14.104], [0.415, 8.942, 21.971], [9.172, 3.363, 23.777], [3.919, 8.941, 21.968], [5.624, 7.693, 20.143], [4.509, 9.28, 14.284], [3.923, 6.219, 21.769], [0.698, 2.556, 18.027], [7.222, 7.874, 14.933], [7.414, 8.94, 21.97], [9.164, 10.054, 22.254], [7.417, 6.221, 21.769], [9.165, 0.919, 23.727], [3.997, 4.937, 18.131], [0.238, 6.39, 19.605], [5.667, 10.057, 22.257], [7.424, 3.691, 21.961], [2.168, 3.36, 23.771], [0.469, 1.355, 19.749], [9.623, 7.078, 15.284], [5.604, 3.587, 18.207], [5.697, 4.996, 20.037], [0.42, 6.222, 21.768], [5.672, 4.807, 22.246], [5.668, 0.922, 23.734], [0.416, 7.464, 23.357], [2.229, 2.486, 20.009], [3.918, 7.465, 23.357], [2.211, 10.499, 16.359], [9.163, 8.609, 23.782], [5.77, 2.301, 19.792], [2.26, 3.817, 18.465], [0.645, 8.295, 19.252], [7.274, 6.339, 19.548], [0.418, 2.218, 23.351], [2.167, 6.165, 23.724], [3.922, 3.689, 21.959], [2.168, 0.918, 23.724], [0.415, 0.97, 21.768], [9.178, 0.039, 16.521], [7.447, 1.05, 19.62], [7.414, 7.465, 23.358], [8.898, 7.333, 18.815], [2.18, 9.266, 18.106], [2.167, 10.052, 22.252], [9.442, 9.208, 18.224], [4.026, 6.32, 19.648], [9.245, 10.275, 20.064], [7.262, 4.975, 17.975], [5.717, 3.966, 16.06], [9.125, 2.293, 19.661], [3.925, 0.97, 21.77], [2.167, 8.608, 23.78], [3.991, 1.109, 19.629], [4.288, 9.928, 18.252], [7.415, 0.971, 21.771], [0.42, 3.69, 21.957], [5.664, 8.612, 23.786], [2.171, 4.804, 22.246], [9.168, 6.167, 23.726], [5.67, 3.365, 23.772], [0.483, 0.128, 18.176], [7.183, 2.052, 17.715], [2.859, 10.468, 14.303], [1.919, 2.821, 15.792], [7.351, 9.785, 18.462], [6.324, 6.246, 16.085], [7.877, 1.296, 16.166], [3.633, 2.234, 10.832], [8.56, 7.184, 13.864], [5.842, 2.981, 14.617], [3.868, 2.417, 18.055], [7.785, 8.467, 12.707], [9.968, 9.317, 11.648], [0.568, 5.122, 18.106], [3.104, 7.577, 18.534], [7.739, 5.591, 13.805], [9.318, 2.504, 16.251], [5.738, 8.97, 18.81], [4.215, 2.146, 14.48], [5.976, 3.791, 13.048], [6.631, 0.074, 15.737], [9.224, 3.788, 18.033]]}, "structure_after_r2SCAN": {"cell_angstrom": [10.5, 10.5, 29.0], "elements": "O O Si O O O O O O Si Si O Si Si Si O O O Si O O O Si O O O Si Si O O Si O O O Si O Si O O Si O O O O O Si O Si O Si Si O O Si Si Si O O O O O Si O O O O Si Si O O O O Hf O O Hf Hf O O Hf O O O Hf O O O O O O O O O Hf O O O Hf Hf O O Hf O Hf O O Hf O Hf O Hf O O O Hf O Hf Hf O O O O O Hf Hf O Hf Hf Hf Hf O O O O O O Hf O O O O Hf O O O O Y O O Y Ge Y Ge Ge O O O O O O O Ge O O O Y", "tags": "0111101110000010111110111110000101101110001000100110001101101110110101012112212111112221121122221122211112222121211112222211211211111122112222221111111111111111111111", "positions_angstrom": [[4.499, 5.243, 8.038], [2.08, 2.673, 9.591], [6.928, 5.24, 12.528], [1.135, 8.812, 13.95], [3.248, 0.306, 11.952], [5.368, 9.921, 7.868], [7.844, 5.167, 11.184], [0.394, 1.379, 11.469], [0.887, 8.614, 16.661], [0.792, 3.009, 8.689], [7.914, 2.068, 6.414], [8.447, 5.785, 8.548], [2.76, 0.124, 5.674], [0.438, 2.083, 5.904], [7.732, 6.201, 9.915], [2.792, 8.955, 5.26], [1.991, 6.66, 15.249], [10.197, 7.094, 12.665], [3.101, 3.233, 14.346], [8.47, 7.58, 10.282], [3.367, 9.823, 9.582], [0.823, 3.657, 5.519], [4.374, 6.962, 11.838], [5.935, 1.163, 9.907], [7.845, 10.062, 10.45], [8.17, 2.05, 11.158], [0.784, 2.167, 12.86], [3.788, 9.513, 8.062], [1.086, 4.467, 7.97], [6.609, 2.054, 5.409], [2.963, 7.455, 6.091], [6.163, 6.318, 9.611], [4.731, 3.863, 5.784], [6.436, 0.516, 12.493], [4.847, 5.335, 9.606], [4.02, 1.155, 5.255], [3.414, 6.321, 14.554], [4.642, 6.791, 15.406], [5.801, 6.394, 12.35], [8.201, 5.135, 7.091], [9.337, 1.757, 5.661], [6.716, 5.608, 6.522], [10.15, 3.333, 12.515], [8.079, 3.522, 7.118], [2.84, 0.066, 7.293], [6.01, 0.874, 8.284], [4.954, 3.896, 10.279], [5.057, 2.26, 5.942], [9.622, 5.495, 6.32], [9.712, 2.507, 11.124], [7.095, 0.847, 11.086], [3.342, 8.028, 7.568], [1.396, 0.926, 5.214], [5.08, 5.308, 6.509], [3.26, 9.422, 11.132], [0.842, 7.79, 15.289], [7.493, 1.018, 7.605], [1.952, 8.507, 11.464], [3.316, 6.9, 13.045], [1.676, 6.366, 6.108], [3.799, 6.191, 10.531], [8.612, 8.872, 11.204], [9.977, 3.109, 9.649], [4.261, 6.503, 5.711], [4.574, 8.525, 11.456], [2.345, 2.809, 12.89], [0.707, 5.04, 6.458], [0.633, 8.401, 12.393], [0.707, 1.94, 7.486], [3.574, 4.728, 14.269], [5.08, 1.998, 7.555], [0.801, 1.191, 14.134], [9.537, 5.038, 22.088], [7.66, 2.328, 14.523], [9.457, 5.38, 19.94], [4.285, 2.451, 23.193], [7.785, 2.452, 23.195], [6.464, 7.582, 17.776], [6.034, 6.4, 23.568], [0.799, 1.456, 16.236], [2.6, 10.592, 19.831], [2.557, 5.468, 19.927], [6.035, 10.538, 20.032], [6.572, 9.685, 14.098], [0.781, 9.174, 21.812], [9.538, 3.596, 23.617], [4.285, 9.173, 21.809], [5.992, 7.902, 20.034], [4.731, 9.33, 14.284], [4.289, 6.452, 21.61], [1.049, 2.751, 17.874], [7.493, 8.032, 14.946], [7.779, 9.172, 21.81], [9.53, 10.286, 22.095], [7.783, 6.454, 21.61], [9.531, 1.152, 23.568], [4.358, 5.122, 17.989], [0.605, 6.584, 19.442], [6.033, 10.29, 22.098], [7.79, 3.923, 21.802], [2.534, 3.593, 23.611], [0.804, 1.558, 19.589], [9.867, 7.134, 15.221], [5.95, 3.749, 18.077], [6.064, 5.197, 19.885], [0.786, 6.454, 21.608], [6.038, 5.04, 22.086], [6.034, 1.155, 23.574], [0.782, 7.697, 23.198], [2.578, 2.69, 19.863], [4.284, 7.698, 23.198], [2.509, 10.658, 16.26], [9.529, 8.842, 23.622], [6.11, 2.491, 19.66], [2.613, 4.011, 18.329], [0.958, 8.505, 19.131], [7.627, 6.53, 19.394], [0.784, 2.45, 23.192], [2.533, 6.398, 23.564], [4.288, 3.922, 21.8], [2.533, 1.151, 23.565], [0.781, 1.203, 21.609], [9.463, 0.19, 16.372], [7.796, 1.236, 19.466], [7.78, 7.697, 23.199], [9.245, 7.494, 18.619], [2.492, 9.448, 17.991], [2.533, 10.285, 22.093], [9.756, 9.38, 18.078], [4.392, 6.525, 19.484], [9.581, 10.486, 19.917], [7.597, 5.143, 17.809], [5.974, 4.044, 15.928], [9.463, 2.493, 19.479], [4.291, 1.203, 21.611], [2.533, 8.841, 23.621], [4.335, 1.302, 19.477], [4.606, 10.093, 18.132], [7.781, 1.203, 21.612], [0.786, 3.923, 21.798], [6.03, 8.844, 23.627], [2.537, 5.037, 22.086], [9.534, 6.4, 23.566], [6.036, 3.598, 23.613], [0.787, 0.311, 18.033], [7.502, 2.212, 17.58], [3.11, 10.553, 14.223], [2.184, 2.947, 15.605], [7.685, 9.933, 18.332], [6.561, 6.342, 15.993], [8.174, 1.456, 16.032], [3.693, 2.26, 10.753], [8.757, 7.293, 13.832], [6.094, 3.042, 14.499], [4.208, 2.596, 17.908], [7.938, 8.564, 12.671], [10.107, 9.36, 11.568], [0.938, 5.316, 17.948], [3.394, 7.748, 18.41], [7.867, 5.731, 13.784], [9.622, 2.663, 16.12], [6.07, 9.152, 18.679], [4.449, 2.243, 14.298], [6.17, 3.89, 12.962], [6.859, 0.27, 15.67], [9.584, 3.997, 17.862]]}, "run_times": ["melt and quench of 2 cells with the learned potential PET-MAD, 64 runs (166 atoms): 2,985 to 5,822 s each on 4 vCPUs (AMD EPYC, Intel Xeon).", "r²SCAN relaxation, 128 runs (166 atoms): 103 to 894 s each on 16 vCPUs (AMD EPYC, Intel Xeon).", "HSE06 single point, 4 runs (166 atoms): 470 to 863 s each on 16 vCPUs (AMD EPYC, Intel Xeon)."]}